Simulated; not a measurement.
{"formula": "Li4BiInO6", "space_group": "C2", "property": "band gap", "method": {"name": "HSE06, without phonons or spin–orbit coupling, but for the values that name the coupling", "program": "dft", "known_error": "In our tests on 31 oxides and halides of Zn, Cd, Ga, In, Ge, Sn or Sb, HSE06's gap was nearly always narrower than the measured one, by 0.55 eV on average."}, "notes": ["HSE06's band edges were sought on its k-mesh, at points where the ground state's bands lie at or near their edges, and where its own levels pointed to a narrower gap. So a place that symmetry doesn't fix is usually taken from those bands, and is only rough.", "The change that spin–orbit coupling makes to the gap is from HSE06 made self-consistent with it.", "Coordinates of k are in the reciprocal axes of the conventional cell."], "structure": {"cell": {"a": 5.415, "b": 9.357, "c": 5.283, "beta": 110.03}, "sites": [["Li", "2a", 0, 0, 0], ["Li", "2a", 0, 0.3113, 0], ["Li", "2a", 0, 0.6508, 0], ["Li", "2b", 0, 0.1549, 0.5], ["Bi", "2b", 0, 0.488, 0.5], ["In", "2b", 0, 0.8224, 0.5], ["O", "4c", 0.2351, 0.6509, 0.7451], ["O", "4c", 0.241, 0.4868, 0.262], ["O", "4c", 0.2457, 0.33, 0.742]], "relaxed_in": "r²SCAN", "starting_structure": "a calculated one from the Open Quantum Materials Database"}, "values": {"band_gap_eV": 3.41, "gap_type": "indirect", "valence_top_at": "near k = (0.05, 1, −0.06)", "conduction_bottom_at": "Γ", "least_direct_gap_eV": 3.58, "least_direct_gap_at": "Γ", "band_gap_with_spin_orbit_eV": 3.44, "least_direct_gap_with_spin_orbit_eV": 3.61}, "ground_state": {"method": "r²SCAN", "program": "dft", "energy_above_hull_meV_per_atom": 0, "band_gap_eV": 2.43, "band_gap_with_spin_orbit_eV": 2.46, "magnetic_order": "none"}, "run_times": {"this_property": ["HSE06 single point with band energies, 2 runs (12 atoms): 11 s (80 k-points, bands at 6 k-points) and 21 s (30 k-points, bands at 1 k-point) on 16 vCPUs.", "HSE06+SOC single point with band energies (12 atoms, 30 k-points, bands at 1 k-point): 70 s on 16 vCPUs (Intel Xeon).", "Together these used 27 vCPU-minutes."]}}